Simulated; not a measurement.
{"formula": "ScRhSn", "space_group": "P-62m", "property": "Mössbauer parameters", "of": {"nucleus": "119Sn"}, "method": {"name": "r²SCAN", "program": "dft", "known_error": "In our tests its isomer shifts missed 27 measured ones by 0.12 mm/s on average, and its splittings were typically a quarter off, and too large for tin(II)."}, "notes": ["The parameters are for atoms at rest. Velocities are for the γ ray of 23.87 keV. The splitting has the sign of eQVzz, for the excited level's tabulated quadrupole moment Q of −132 mb (Stone, IAEA, INDC(NDS)-0833, 2021).", "The isomer shift is against CaSnO₃ or SnO₂, from the density at the nucleus by a straight line that is fitted to the measured shifts of 27 sites. How well it ranks similar crystals hasn't been tested.", "Spin–orbit coupling is left out, which can move the gradients at and beside Sn. In our tests it moved some heavy elements' by next to nothing, and Bi's in Bi₂Se₃ by over half."], "structure": {"cell": {"a": 7.545, "c": 3.406}, "sites": [["Sc", "3f", 0.3933, 0, 0], ["Rh", "1a", 0, 0, 0], ["Rh", "2d", "1/3", "2/3", 0.5], ["Sn", "3g", 0.7228, 0, 0.5]], "relaxed_in": "r²SCAN", "starting_structure": "a calculated one from the Alexandria database"}, "values": {"sites": {"Sn": {"isomer_shift_mm_per_s": 1.63, "quadrupole_splitting_mm_per_s": -1.18, "Vzz_1e21_V_per_m2": 13.8, "asymmetry": 0.43, "Vzz_axis": "along c"}}}, "ground_state": {"method": "r²SCAN", "program": "dft", "energy_above_hull_meV_per_atom": 0, "magnetic_order": "none"}, "notes_on_the_results": {"notes": ["By Löwdin's projections, Sn's valence shell holds 1.36 s and 3.04 p electrons, of which the p orbital along the axis of Vzz holds 0.90 electrons, and the two across it 1.07 each on average. These counts move charge from anions to cations, so they compare only between sites with like neighbours, and to about 0.03 electron. In our tests an imbalance of under 0.2 electron followed the gradient poorly. In a few test crystals an s electron was worth about +3.6 mm/s of shift, and a p electron −0.4."]}, "run_times": {"this_property": ["r²SCAN single point with electric field gradients (9 atoms, 2,904 k-points): 14 s on 16 vCPUs (AMD EPYC).", "r²SCAN single point with electric field gradients (9 atoms, 1,539 k-points): 36 s on 4 vCPUs (AMD EPYC).", "r²SCAN single point (9 atoms, 686 k-points): 39 s on 4 vCPUs (AMD EPYC).", "Together these used 8.7 vCPU-minutes."]}}